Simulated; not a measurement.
{"formula": "NiPd6Au2", "space_group": "C2/m", "property": "electric field gradients and quadrupole couplings", "method": {"name": "r²SCAN", "program": "our DFT code", "known_error": "These runs use our DFT code's usual PAW data, as the ground state did."}, "notes": ["The gradients are for atoms at rest. Vzz is the tensor's principal value of largest size. A coupling is the size of eQVzz/h, for the isotope's tabulated quadrupole moment Q (Stone, IAEA, INDC(NDS)-0833, 2021). A site's number counts its element's sites in the structure's order.", "Spin–orbit coupling is left out, which can move the gradients at and beside Au. In our tests it moved some heavy elements' by next to nothing, and Bi's in Bi₂Se₃ by over half.", "The gradients are those of the magnetic state, whose order, uneven filling of the orbitals or slight distortion can give a site a gradient or an asymmetry that the structure's symmetry forbids. Where it makes a site's atoms differ, the largest is given. An NQR line leaves out the hyperfine field of that order, which would split it.", "The remaining notes are on the crystal's structure and ground state.", "r²SCAN can give a metal moments that are too large, or that the real one lacks, and can choose the wrong order."], "caution": "Some of these results are doubtful; see the notes after them.", "values": {"sites": {"Ni": {"Vzz_1e21_V_per_m2": 1.79, "asymmetry": 0.26, "isotope": "61Ni", "quadrupole_coupling_size_MHz": 7.02, "highest_NQR_line_MHz": 3.55}, "Pd1": {"Vzz_1e21_V_per_m2": 1.37, "asymmetry": 0.46, "isotope": "105Pd", "quadrupole_coupling_size_MHz": 21.8, "highest_NQR_line_MHz": 6.3}, "Pd2": {"Vzz_1e21_V_per_m2": -1.14, "asymmetry": 0.35, "isotope": "105Pd", "quadrupole_coupling_size_MHz": 18.1, "highest_NQR_line_MHz": 5.31}, "Pd3": {"Vzz_1e21_V_per_m2": -0.96, "asymmetry": 0.5, "isotope": "105Pd", "quadrupole_coupling_size_MHz": 15.3, "highest_NQR_line_MHz": 4.4}, "Au": {"Vzz_1e21_V_per_m2": 1.51, "asymmetry": 0.57, "Vzz_axis": "along b", "isotope": "197Au", "quadrupole_coupling_size_MHz": 19.9, "highest_NQR_line_MHz": 10.5}}}, "structure": {"cell": {"a": 8.841, "b": 3.942, "c": 8.317, "beta": 109.47}, "sites": [["Ni", "2a", 0, 0, 0], ["Pd", "4i", 0.0061, 0, 0.6815], ["Pd", "4i", 0.3261, 0, 0.1067], ["Pd", "4i", 0.3456, 0, 0.7918], ["Au", "4i", 0.3324, 0, 0.4419]], "relaxed_in": "r²SCAN", "starting_structure": "a calculated one from the Alexandria database"}, "ground_state": {"method": "r²SCAN", "program": "our DFT code", "energy_above_hull_meV_per_atom": 21, "magnetic_order": "ferromagnetic"}, "notes_on_the_results": {"notes": ["By Löwdin's projections in our DFT code, Au's d orbitals hold 9.73 electrons, and dxy + dx²−y² − (dxz + dyz)/2 − dz² is −0.01, with z along the axis of Vzz. These counts move charge from anions to cations, so they compare only between sites with like neighbours, and to about 0.03 electron. A positive imbalance makes Vzz more positive, but uneven p orbitals, which aren't counted, often outweigh it.", "The gradient at Pd1, Pd2 and Pd3 is what is left of large parts that cancel. In our repeats of gradients over 0.3 × 10²¹ V/m² that passed our other checks, our DFT code's and VASP's sizes differed by over a quarter at 3 of 36 sites of Pd.", "The gradient at Au is less sure than the known error says. Those of linear gold(I) were 11 to 38% too small, and those of square-planar gold(III) up to 1.9 mm/s off, most of all where the measured one is near zero.", "The gradient at Ni is less sure than the known error says. In our repeats of gradients over 0.3 × 10²¹ V/m² that passed our other checks, our DFT code's and VASP's sizes differed by over a quarter at 17 of 48 sites of Ni, against 4% of the sites of most other elements.", "At Ni, Pd1, Pd2 and Pd3, a coarser mesh of k-points may change the gradient by up to a quarter, or by 0.04 × 10²¹ V/m² where it is small."]}, "run_times": {"this_property": ["Our DFT code, r²SCAN single point with electric field gradients (9 atoms, 3,267 k-points, spin-polarised): 5.3 min on 16 vCPUs (Intel Xeon).", "Our DFT code, r²SCAN single point with electric field gradients on a coarser k-mesh as a check (9 atoms, 1,512 k-points, spin-polarised): 78 s on 16 vCPUs (Intel Xeon).", "Our DFT code, r²SCAN single point (9 atoms, 960 k-points, spin-polarised): 2.1 min on 16 vCPUs (AMD EPYC).", "Together these used 2.3 vCPU-hours."]}}